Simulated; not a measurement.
{"formula": "AuCrS4", "space_group": "P2/m", "property": "relaxed structure and formation energy", "method": {"name": "r²SCAN", "program": "our DFT code", "known_error": "On compounds other than oxides and halides in our tests, it missed measured formation enthalpies by 0.06 eV per atom and volumes by 1.6% on average. Its competing phases and elements may have used one too. Put on one zero, their energies agreed within 0.13 meV per atom in nine of ten, but about one magnetic run in fifty ended in another state."}, "notes": ["A learned potential took the relaxation's first steps, and DFT finished it. No distortion of lower symmetry was looked for, except any that an order of spins or orbitals brings, so the crystal may be unstable against one.", "The values with spin–orbit coupling rest on a further run, with no atom moved and the spins started along c. All the others leave it out.", "The hull is built from a list of measured and predicted phases of these elements, in the same method. Most of those were relaxed by a learned potential and then loosely by DFT, which in a few left the potential's cell as it was.", "In our tests the cohesive energies of 22 transition metals missed by 0.4 eV per atom on average, and a compound carries its elements' errors in proportion.", "A label such as S1 counts that element's sites, in the structure's order.", "The formation energy is relative to fcc Au, antiferromagnetic bcc Cr and orthorhombic S₈.", "Our list of phases has no other structure of this formula, so none was compared.", "Its gap is called direct or indirect in the zone of the magnetic cell, which is twice as large as the crystal's primitive cell and folds its bands.", "r²SCAN can choose the wrong magnetic order, or give one to a crystal that really has none."], "caution": "Some of these results are doubtful; see the notes after them.", "values": {"formation_energy_eV_per_atom": -0.451, "energy_above_hull_meV_per_atom": 53, "cohesive_energy_eV_per_atom": 3.57, "band_gap_eV": 0.23, "gap_is_direct": false, "least_direct_gap_eV": 0.76, "density_g_per_cm3": 5.35, "volume_Å3_per_atom": 19.52, "magnetic_order": "antiferromagnetic", "kind_of_order_is_decided_in_this_method": true, "net_moment_μB_per_formula_unit": 0.0, "formation_energy_with_spin_orbit_eV_per_atom": -0.46, "band_gap_with_spin_orbit_eV": 0.25, "dimensions_of_bonding": 3, "is_polar": false, "nearest_neighbours_Å": {"S–S": 2.1, "Au–S": 2.37, "Cr–S": 2.41}, "neighbours": {"Au": "6 S (4 at 2.37 and 2 at 3.21 Å) [AuS₄ square, angles 84 to 96°]", "Cr": "6 S (2 at 2.41 and 4 at 2.42 Å) [CrS₆ octahedron, angles 86 to 94°]", "S1": "1 S at 2.10 Å, 2 Cr at 2.42 Å and 1 Au at 3.21 Å", "S2": "2 Au at 2.37 Å and 1 Cr at 2.41 Å"}, "shortest_distances_of_other_pairs_Å": {"Au–Au": 3.53, "Cr–Cr": 3.53, "Au–Cr": 3.92}, "lowest_mixture_of_other_formulas": [{"formula": "AuCrS2", "space_group": "R-3m", "share_of_atoms": 0.667, "formation_energy_eV_per_atom": -0.756}, {"formula": "S", "share_of_atoms": 0.333}], "energy_above_that_mixture_meV_per_atom": 53}, "structure": {"cell": {"a": 4.74, "b": 3.534, "c": 6.994, "beta": 91.5}, "sites": [["Au", "1a", 0, 0, 0], ["Cr", "1f", 0, 0.5, 0.5], ["S", "2m", 0.3203, 0, 0.4095], ["S", "2n", 0.1964, 0.5, 0.8207]], "relaxed_in": "r²SCAN", "before_relaxation": {"source": "a guess, made by putting other elements into another crystal's structure, and relaxing or resizing it with learned potentials", "space_group": "P2/m", "cell": {"a": 4.726, "b": 3.542, "c": 7.014, "beta": 91.43}, "sites": [["Au", "1a", 0, 0, 0], ["Cr", "1f", 0, 0.5, 0.5], ["S", "2m", 0.3229, 0, 0.4092], ["S", "2n", 0.1965, 0.5, 0.8211]]}}, "repeats": [{"of": "relaxation and ground state", "report": ["VASP relaxed AuCrS₄ again in r²SCAN, from our DFT code's structure but with its own starting spins, with VASP's own PAW files and energies of the elements. Our DFT code's values are in brackets.", "It has space group P2/m, with a = 4.740 Å (4.740 Å), b = 3.535 Å (3.534 Å), c = 6.989 Å (6.994 Å), β = 91.49° (91.50°), and no atom shifted by more than 0.002 Å within the cell.", "Formation energy: −0.455 eV per atom (−0.451).", "Volume: 19.51 Å³ per atom (19.52).", "Gap: 0.23 eV (0.23).", "Net moment: 0.00 μB per formula unit (0.00).", "Largest site moment: 2.72 μB (2.73).", "Magnetism: antiferromagnetic, with no net moment. Spins are parallel out to 3.54 Å, and opposed in all of the Cr–Cr pairs at 4.74 Å and in all at 5.91 Å. The spins form alternating (1 0 −1) layers, 4.0 Å apart. The moments within atomic spheres, whose radii are about 0.4 of each atom's shortest bond and so grow with it, are Cr ±2.72, S1 ±0.05, S2 ±0.07 μB.", "This is the lowest state found from ten collinear starts. On the structure relaxed from parallel spins, rougher runs with fewer k-points give the states these energies in meV per Cr, by the share of Cr–Cr pairs that are opposed: this order (none at 3.53 Å, all at 4.74 Å and all at 7.00 Å), −38; all at 3.53 Å, none at 4.74 Å and none at 7.00 Å, −21; none at 3.53 Å, all at 4.74 Å and none at 7.00 Å, −21; none at 3.53 Å, none at 4.74 Å and all at 7.00 Å, −18.7; parallel, 0. With each relaxed and with the full k-points, this state lies 37 meV per Cr below parallel spins. The list leaves out further states, from −13.7 up."], "run_times": {"this_calculation": ["The learned potential PET-OMat, finite-difference Hessian to precondition DFT's relaxation, 2 runs: 8 s (12 atoms) and 11 s (6 atoms) on 4 vCPUs (AMD EPYC)."]}}], "notes_on_the_results": {"notes": ["Through its 6 S, Au shares edges with 2 Au and 4 Cr. Through its 6 S, Cr shares edges with 4 Au and 2 Cr.", "The relaxed crystal is itself among the listed phases, one built by analogy with a form of AuCrTe₄.", "Calculated moments can open a gap as narrow as this crystal's in one that is really a metal, as r²SCAN's do in TaSe₂, though a real gap may also be wider."]}, "run_times": {"relaxation_and_ground_state": ["The learned potential PET-OMat, first guess at the structure, which DFT may not use (6 atoms): 8 s on 4 vCPUs (Intel Xeon).", "Our DFT code, r²SCAN single point, 15 runs: from 7 s (6 atoms, 144 k-points, light settings) to 20 s (6 atoms, 384 k-points, spin-polarised) on 4 vCPUs (AMD EPYC), summing to 3.2 min.", "Our DFT code, r²SCAN single point, 2 runs (spin-polarised): 10 s (24 atoms, 36 k-points, light settings) and 13 s (12 atoms, 168 k-points) on 16 vCPUs (AMD EPYC).", "Our DFT code, r²SCAN relaxation, 2 runs (spin-polarised): 11 s (12 atoms, 72 k-points, 5 steps) and 15 s (6 atoms, 320 k-points, 7 steps) on 16 vCPUs (AMD EPYC).", "Our DFT code, r²SCAN single point with band energies, 4 runs (12 atoms, spin-polarised): from 10 s (63 k-points, bands at 16 k-points) to 23 s (168 k-points, bands at 168 k-points) on 16 vCPUs (AMD EPYC), summing to 64 s.", "Our DFT code, r²SCAN+SOC single point with band energies (12 atoms, 63 k-points, bands at 16 k-points): 56 s on 16 vCPUs (AMD EPYC).", "Together these used 58 vCPU-minutes."]}}